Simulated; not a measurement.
{"material": "amorphous Ta₀.₉La₀.₁O₂.₄ on monolayer MoS₂", "family": "amorphous insulators on monolayer channels", "design": {"channel": "MoS2", "host": "Ta", "guest": "La", "share": 0.1, "nitrogen": 0}, "what": "one periodic stack of amorphous Ta₀.₉La₀.₁O₂.₄ and monolayer MoS₂, with two interfaces", "formula": "La3Mo12Ta27H8O76S24", "method": "A stack is periodic, with one perfect trigonal prismatic sheet of 12 formula units between the two faces of a film of the insulator. The film was melted and quenched alone by the learned potential PET-MAD, with every mass set to 25 u, and four hydrogens on each face, which extra anions balance (two H₂O in an oxide). Restraints kept it within 21 Å, the anions apart, and each hydrogen on an anion near its face. That potential, with D3's dispersion, laid the sheet on the film and set the stack's height. Then r²SCAN+rVV10 relaxed its atoms for up to about eight steps at Γ, and r²SCAN at one other k-point lined up the sheet and the film's middle by the potentials at their atoms. The insulator's edges are medians over 6 cells of the glass alone, which PET-MAD quenched and r²SCAN relaxed. They are from PBE0 with 1/ε∞ of exact exchange, in one snapshot of PET-MAD's zero-point and 300 K vibrations. The sheet is cut from the 2H crystal, as r²SCAN+rVV10 relaxes that. Its edges are the free sheet's in HSE06, each moved as spin–orbit coupling moves r²SCAN's. The code is our DFT code, but for the crystal, the spin–orbit shifts and the glass's ε∞, which are VASP's.", "check_against_measurements": {"summary": "This method failed its check, against 20 barriers for holes by photoemission on MoS₂ and WS₂ of one or more layers. A change of insulator was 1.31 eV off (root mean square), where 0.5 was allowed and predicting no change gives 1.28. The values were 1.0 eV off, and the worst, one each of TiO₂ and ZnO, 2.5 eV. Three changes of channel on silica were 0.95 eV off, against 0.57. Six conduction edges by internal photoemission were from 0.4 eV too low to 1.4 eV too high. These figures are from before hydrogen was tethered to the anions in the melt. The channel's gap, which the barrier for electrons subtracts, is unchecked, as are the density, the permittivity and the bonds.", "properties": {}}, "caveats": ["The barriers rest on the dipoles of the film's faces, which the potential and the assumed amount of hydrogen set, and the standard errors leave that out. The potential feels no long-range field, and nothing keeps a film unpolarised. So a stack's barriers are for the film's middle, between faces whose own can differ by 2 eV. An insulator that is grown on a sheet may meet it quite differently, and its screening of the sheet's gap isn't included.", "A stack has a gap if r²SCAN gives it over 0.3 eV at its one k-point. The others are averaged in, and the mean is unsound if they are the majority.", "By our own rule, a cell is partly crystallised if its cations' strongest Bragg peak is over half a perfect crystal's. Glassy ones have 0.15 to 0.4 of it, and some lie between.", "The hybrid's gaps of these glasses can miss those of real films by about 2 eV either way. Silica's is 9.9 eV against a measured 8.9 (Afanas'ev and Stesmans, 2000).", "The quick quench leaves defects in some films, such as molecules of water, or silicon with under four anions."], "this_stack": {"electron_barrier_ev": 1.04, "hole_barrier_ev": 2.444, "r2scan_gap_at_one_k_point_ev": 2.135}, "mean_of_all_stacks": {"electron_barrier_ev": 1.237, "hole_barrier_ev": 2.247, "percent_with_a_gap": 100.0}, "partly_crystallised": false, "strongest_bragg_peak_of_the_cations": 0.258, "closest_pair_across_without_hydrogen": {"atoms": "S–O", "angstrom": 2.94}, "hydrogens_on_no_anion": 0, "oxygens_with_two_or_more_hydrogens": 2, "quench_ps": 14.1, "structure_from_learned_potential": {"lattice_angstrom": [[11.0, 0.0, 0.0], [-5.5, 9.526, 0.0], [0.0, 0.0, 25.957]], "sites_fractional": [["Mo", 0.1746, 0.6678, 0.0537], ["S", 0.8384, 0.3339, 0.9958], ["S", 0.8402, 0.3341, 0.1156], ["Mo", 0.3405, 0.0008, 0.055], ["S", 0.005, 0.6663, 0.9945], ["S", 0.0101, 0.6698, 0.1132], ["Mo", 0.173, 0.1677, 0.0552], ["S", 0.8382, 0.8337, 0.9949], ["S", 0.8405, 0.8346, 0.1147], ["Mo", 0.3399, 0.501, 0.0548], ["S", 0.0055, 0.1668, 0.9953], ["S", 0.0058, 0.1674, 0.1149], ["Mo", 0.5071, 0.8341, 0.0547], ["S", 0.173, 0.4993, 0.9945], ["S", 0.1734, 0.5019, 0.1143], ["Mo", 0.5057, 0.3331, 0.0563], ["S", 0.1739, 0.0017, 0.9949], ["S", 0.1727, 0.0004, 0.1146], ["Mo", 0.6726, 0.6675, 0.0553], ["S", 0.341, 0.3344, 0.9956], ["S", 0.3386, 0.3349, 0.1153], ["Mo", 0.8391, 0.0003, 0.0551], ["S", 0.5069, 0.6672, 0.995], ["S", 0.5058, 0.6677, 0.1149], ["Mo", 0.6733, 0.1672, 0.0557], ["S", 0.3418, 0.8355, 0.9945], ["S", 0.3401, 0.8336, 0.1143], ["Mo", 0.8401, 0.5001, 0.0557], ["S", 0.5077, 0.1685, 0.9959], ["S", 0.506, 0.1663, 0.1157], ["Mo", 0.0063, 0.8345, 0.0542], ["S", 0.6722, 0.4987, 0.9973], ["S", 0.6738, 0.502, 0.1156], ["Mo", 0.0058, 0.3338, 0.055], ["S", 0.6736, 0.0017, 0.9953], ["S", 0.6729, 0.9999, 0.115], ["O", 0.6232, 0.9615, 0.7133], ["La", 0.3381, 0.5137, 0.6327], ["O", 0.002, 0.6411, 0.4192], ["O", 0.0014, 0.9544, 0.3953], ["O", 0.2139, 0.2796, 0.3198], ["O", 0.8443, 0.3521, 0.4], ["O", 0.6403, 0.0661, 0.8247], ["O", 0.837, 0.7799, 0.8228], ["O", 0.5989, 0.3203, 0.4425], ["O", 0.7413, 0.7935, 0.3698], ["O", 0.8098, 0.3151, 0.5093], ["O", 0.1545, 0.215, 0.8723], ["O", 0.5456, 0.7746, 0.5036], ["O", 0.5593, 0.5352, 0.6318], ["Ta", 0.8062, 0.5597, 0.2708], ["O", 0.0576, 0.1108, 0.5024], ["Ta", 0.5318, 0.9196, 0.7758], ["O", 0.6624, 0.5176, 0.7725], ["O", 0.5855, 0.0569, 0.5037], ["O", 0.3644, 0.9527, 0.5786], ["La", 0.0108, 0.0045, 0.8113], ["Ta", 0.6215, 0.5298, 0.6973], ["O", 0.9421, 0.1915, 0.7926], ["Ta", 0.7346, 0.0002, 0.6472], ["O", 0.0485, 0.9862, 0.293], ["La", 0.4164, 0.3153, 0.5075], ["Ta", 0.9675, 0.5084, 0.3626], ["O", 0.9748, 0.6948, 0.3288], ["Ta", 0.1921, 0.9466, 0.574], ["O", 0.3349, 0.1607, 0.2455], ["O", 0.7133, 0.4939, 0.345], ["O", 0.6787, 0.572, 0.89], ["O", 0.171, 0.2791, 0.6279], ["O", 0.8875, 0.1722, 0.6833], ["O", 0.7332, 0.3758, 0.8525], ["Ta", 0.3306, 0.5485, 0.7756], ["O", 0.31, 0.7407, 0.5208], ["O", 0.2471, 0.1375, 0.5638], ["O", 0.2848, 0.8556, 0.4308], ["Ta", 0.228, 0.3926, 0.3775], ["O", 0.2605, 0.9749, 0.3399], ["Ta", 0.6533, 0.2919, 0.6246], ["O", 0.6461, 0.1248, 0.6319], ["O", 0.1272, 0.5512, 0.6042], ["Ta", 0.3688, 0.0387, 0.4018], ["Ta", 0.4939, 0.8957, 0.5422], ["O", 0.5984, 0.3467, 0.6856], ["O", 0.0341, 0.9719, 0.6105], ["O", 0.8164, 0.6618, 0.6865], ["O", 0.0011, 0.5963, 0.5245], ["Ta", 0.9779, 0.3058, 0.7329], ["O", 0.7895, 0.7244, 0.2803], ["O", 0.0513, 0.3212, 0.5467], ["O", 0.1277, 0.8628, 0.5119], ["O", 0.8917, 0.4492, 0.2968], ["O", 0.3274, 0.446, 0.8278], ["O", 0.4969, 0.7439, 0.7932], ["O", 0.0935, 0.793, 0.6277], ["Ta", 0.3527, 0.599, 0.4833], ["O", 0.5507, 0.286, 0.57], ["Ta", 0.0615, 0.1608, 0.5768], ["O", 0.4264, 0.2287, 0.3553], ["O", 0.3176, 0.1232, 0.4507], ["O", 0.1996, 0.8396, 0.2329], ["O", 0.1498, 0.9042, 0.8237], ["Ta", 0.9224, 0.8346, 0.3334], ["O", 0.462, 0.5452, 0.7214], ["O", 0.8657, 0.0748, 0.5909], ["O", 0.1791, 0.3979, 0.734], ["O", 0.8037, 0.8801, 0.4685], ["O", 0.9362, 0.6359, 0.2177], ["O", 0.8435, 0.4144, 0.6102], ["O", 0.805, 0.8823, 0.666], ["O", 0.0731, 0.2325, 0.4046], ["O", 0.6436, 0.427, 0.2377], ["O", 0.2135, 0.6255, 0.7969], ["Ta", 0.6449, 0.7441, 0.432], ["O", 0.1329, 0.4944, 0.3576], ["Ta", 0.136, 0.711, 0.471], ["Ta", 0.7102, 0.2081, 0.449], ["O", 0.374, 0.5065, 0.5409], ["O", 0.3576, 0.8977, 0.7712], ["O", 0.1666, 0.5525, 0.4618], ["O", 0.9665, 0.6203, 0.8178], ["O", 0.812, 0.1128, 0.4392], ["O", 0.3057, 0.4189, 0.4478], ["O", 0.831, 0.3318, 0.7644], ["O", 0.9185, 0.2828, 0.8856], ["O", 0.4515, 0.688, 0.4186], ["Ta", 0.5588, 0.4119, 0.3855], ["Ta", 0.7928, 0.2571, 0.831], ["Ta", 0.9652, 0.8513, 0.6729], ["O", 0.5758, 0.8735, 0.6031], ["O", 0.0371, 0.9771, 0.7249], ["O", 0.5586, 0.0843, 0.4021], ["Ta", 0.2503, 0.1291, 0.3052], ["O", 0.0838, 0.7597, 0.7208], ["Ta", 0.1251, 0.6453, 0.6651], ["Ta", 0.9628, 0.4289, 0.554], ["Ta", 0.7796, 0.5904, 0.8282], ["O", 0.2971, 0.6818, 0.6854], ["O", 0.0062, 0.4827, 0.6996], ["O", 0.4322, 0.4698, 0.3626], ["O", 0.6134, 0.5641, 0.4437], ["Ta", 0.955, 0.0588, 0.4426], ["Ta", 0.143, 0.7555, 0.7889], ["H", 0.2387, 0.9354, 0.221], ["H", 0.5493, 0.3471, 0.2382], ["H", 0.2143, 0.8494, 0.2698], ["H", 0.0348, 0.7139, 0.2198], ["H", 0.2258, 0.3081, 0.8558], ["H", 0.6326, 0.4799, 0.9052], ["H", 0.9986, 0.269, 0.8822], ["H", 0.1933, 0.2141, 0.9056]]}, "structure_after_r2scan": {"lattice_angstrom": [[11.0, 0.0, 0.0], [-5.5, 9.526, 0.0], [0.0, 0.0, 25.957]], "sites_fractional": [["Mo", 0.17, 0.6203, 0.053], ["S", 0.8346, 0.2864, 0.9945], ["S", 0.8367, 0.2871, 0.1147], ["Mo", 0.3361, 0.9533, 0.054], ["S", 0.0019, 0.6196, 0.9932], ["S", 0.0052, 0.6203, 0.1132], ["Mo", 0.1691, 0.1201, 0.0542], ["S", 0.8357, 0.7867, 0.9938], ["S", 0.8362, 0.7866, 0.1142], ["Mo", 0.3362, 0.4537, 0.0537], ["S", 0.0022, 0.1198, 0.9939], ["S", 0.0025, 0.1203, 0.1142], ["Mo", 0.5028, 0.7867, 0.0537], ["S", 0.1692, 0.4526, 0.9932], ["S", 0.1696, 0.4543, 0.1137], ["Mo", 0.502, 0.2857, 0.0548], ["S", 0.1693, 0.9537, 0.9938], ["S", 0.1689, 0.9532, 0.1141], ["Mo", 0.6693, 0.6202, 0.054], ["S", 0.3364, 0.2864, 0.994], ["S", 0.3353, 0.2872, 0.1144], ["Mo", 0.836, 0.9532, 0.0541], ["S", 0.5031, 0.6201, 0.9935], ["S", 0.5024, 0.6202, 0.114], ["Mo", 0.6692, 0.1202, 0.0547], ["S", 0.337, 0.7879, 0.9933], ["S", 0.3358, 0.786, 0.1137], ["Mo", 0.8367, 0.4533, 0.0543], ["S", 0.5031, 0.1203, 0.9942], ["S", 0.5018, 0.1191, 0.1149], ["Mo", 0.0025, 0.7865, 0.0538], ["S", 0.6684, 0.4511, 0.9952], ["S", 0.67, 0.4538, 0.1143], ["Mo", 0.0024, 0.2869, 0.0539], ["S", 0.6698, 0.9545, 0.9939], ["S", 0.6691, 0.9525, 0.1143], ["O", 0.6176, 0.9687, 0.7113], ["La", 0.3422, 0.5252, 0.6378], ["O", 0.0022, 0.6505, 0.4207], ["O", 0.9911, 0.9551, 0.3993], ["O", 0.2088, 0.2931, 0.3207], ["O", 0.8346, 0.3582, 0.3957], ["O", 0.6606, 0.0867, 0.8215], ["O", 0.8428, 0.7866, 0.8214], ["O", 0.599, 0.3338, 0.4416], ["O", 0.727, 0.8069, 0.373], ["O", 0.8252, 0.3416, 0.5019], ["O", 0.1684, 0.2269, 0.8725], ["O", 0.5357, 0.7893, 0.5046], ["O", 0.5564, 0.533, 0.6331], ["Ta", 0.8034, 0.5792, 0.2709], ["O", 0.0447, 0.1132, 0.5048], ["Ta", 0.5402, 0.9353, 0.7764], ["O", 0.6737, 0.5227, 0.7721], ["O", 0.5949, 0.0807, 0.5063], ["O", 0.3662, 0.9758, 0.5788], ["La", 0.0167, 0.0149, 0.8129], ["Ta", 0.6318, 0.5397, 0.6979], ["O", 0.9622, 0.2077, 0.7899], ["Ta", 0.7309, 0.0157, 0.6467], ["O", 0.0367, 0.0002, 0.2955], ["La", 0.4239, 0.3426, 0.5084], ["Ta", 0.9623, 0.5214, 0.3634], ["O", 0.9655, 0.7116, 0.3314], ["Ta", 0.1957, 0.9763, 0.5757], ["O", 0.3177, 0.1682, 0.2433], ["O", 0.7092, 0.5079, 0.3453], ["O", 0.6903, 0.5804, 0.8906], ["O", 0.1578, 0.2959, 0.6329], ["O", 0.8807, 0.1795, 0.685], ["O", 0.7512, 0.3875, 0.8525], ["Ta", 0.3453, 0.5648, 0.7779], ["O", 0.3073, 0.7717, 0.5163], ["O", 0.2507, 0.1687, 0.5655], ["O", 0.2669, 0.8773, 0.4316], ["Ta", 0.2173, 0.3983, 0.3806], ["O", 0.2529, 0.9898, 0.3395], ["Ta", 0.6676, 0.3127, 0.6204], ["O", 0.649, 0.1403, 0.6279], ["O", 0.1384, 0.5849, 0.5964], ["Ta", 0.3603, 0.0568, 0.4015], ["Ta", 0.4928, 0.9182, 0.5431], ["O", 0.6196, 0.3624, 0.6844], ["O", 0.0355, 0.9947, 0.6104], ["O", 0.8224, 0.6742, 0.6842], ["O", 0.9804, 0.6332, 0.5265], ["Ta", 0.9937, 0.3219, 0.7298], ["O", 0.7773, 0.7375, 0.2826], ["O", 0.0561, 0.3397, 0.5464], ["O", 0.1297, 0.8961, 0.5133], ["O", 0.8979, 0.4759, 0.2956], ["O", 0.3397, 0.4587, 0.8293], ["O", 0.508, 0.761, 0.795], ["O", 0.0997, 0.8198, 0.6288], ["Ta", 0.3382, 0.6124, 0.488], ["O", 0.5589, 0.3058, 0.5675], ["Ta", 0.059, 0.1839, 0.5779], ["O", 0.4256, 0.2427, 0.3521], ["O", 0.3164, 0.1548, 0.448], ["O", 0.1978, 0.8502, 0.2332], ["O", 0.1547, 0.9169, 0.8226], ["Ta", 0.9099, 0.8478, 0.3356], ["O", 0.4776, 0.5647, 0.7235], ["O", 0.8638, 0.092, 0.5909], ["O", 0.1975, 0.4212, 0.7329], ["O", 0.7905, 0.8843, 0.4721], ["O", 0.9309, 0.6631, 0.2178], ["O", 0.8557, 0.4287, 0.6025], ["O", 0.8008, 0.8933, 0.6639], ["O", 0.0667, 0.2338, 0.4063], ["O", 0.6417, 0.4431, 0.2385], ["O", 0.2247, 0.6379, 0.7979], ["Ta", 0.6297, 0.7517, 0.4352], ["O", 0.1285, 0.5068, 0.3633], ["Ta", 0.1251, 0.7343, 0.4763], ["Ta", 0.7076, 0.2187, 0.4476], ["O", 0.3784, 0.5305, 0.5435], ["O", 0.365, 0.9117, 0.7745], ["O", 0.1346, 0.5542, 0.4815], ["O", 0.9788, 0.6335, 0.821], ["O", 0.8025, 0.1177, 0.4369], ["O", 0.2843, 0.433, 0.4526], ["O", 0.8668, 0.3647, 0.7658], ["O", 0.9389, 0.2937, 0.8853], ["O", 0.4327, 0.6938, 0.4226], ["Ta", 0.5538, 0.4207, 0.3854], ["Ta", 0.8168, 0.2745, 0.8304], ["Ta", 0.9613, 0.8684, 0.6705], ["O", 0.5709, 0.8859, 0.6028], ["O", 0.0371, 0.9843, 0.7245], ["O", 0.5473, 0.0929, 0.4036], ["Ta", 0.2403, 0.1409, 0.3041], ["O", 0.0911, 0.7618, 0.722], ["Ta", 0.1309, 0.6634, 0.6614], ["Ta", 0.9803, 0.464, 0.5445], ["Ta", 0.7898, 0.5985, 0.8287], ["O", 0.3027, 0.7, 0.6817], ["O", 0.0181, 0.4892, 0.6904], ["O", 0.4213, 0.4759, 0.3682], ["O", 0.6022, 0.5723, 0.446], ["Ta", 0.9432, 0.0604, 0.4454], ["Ta", 0.1528, 0.7675, 0.7894], ["H", 0.2375, 0.9455, 0.2205], ["H", 0.5494, 0.3604, 0.2373], ["H", 0.2153, 0.8612, 0.27], ["H", 0.0319, 0.7362, 0.2201], ["H", 0.2393, 0.3207, 0.8562], ["H", 0.6507, 0.4918, 0.9087], ["H", 0.0216, 0.2838, 0.8825], ["H", 0.2123, 0.2225, 0.9042]]}, "definitions": "The barrier for holes is the channel's valence edge less the insulator's, and that for electrons is the insulator's conduction edge less the channel's. By our own rule, the glass's valence edge passes over one filled level for every 20 anions, which in oxides usually puts it 0.2 to 0.7 eV under the highest, and with nitrogen can put it further. Its conduction edge passes over up to as many empty levels that are spread over fewer than ten atoms.", "run_times": ["r²SCAN and HSE06 on the channel in our DFT code, 2 runs (3 to 12 atoms): 8 to 30 s each on 16 vCPUs (AMD EPYC, Intel Xeon).", "melt, quench and vibrations of the glass with PET-MAD, 6 runs (102 atoms): 1,970 to 2,643 s each on 4 vCPUs (AMD EPYC).", "r²SCAN relaxation of the glass in our DFT code, 6 runs (102 atoms): 142 to 890 s each on 16 vCPUs (AMD EPYC, Intel Xeon).", "levels of the glass in our DFT code, once with HSE06 and twice with dielectric-dependent PBE0, 6 runs (102 atoms): 246 to 553 s each on 16 vCPUs (AMD EPYC).", "melt and quench of the film with PET-MAD, 16 runs (114 atoms): 677 to 2,527 s each on 4 vCPUs (AMD EPYC, Intel Xeon).", "relaxation of the sheet on the film with PET-MAD and D3, 16 runs (150 atoms): 354 to 750 s each on 4 vCPUs (AMD EPYC).", "r²SCAN+rVV10 relaxation of the stack in our DFT code, 16 runs (150 atoms): 63 to 152 s each on 16 vCPUs (AMD EPYC, Intel Xeon)."]}